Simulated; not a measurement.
{"formula": "Ag6NiF8", "space_group": "R-3", "property": "orbital make-up of the electronic states", "method": {"name": "r²SCAN+U (U = 2.4 eV on Ni), with Löwdin's projections of the states", "program": "our DFT code", "known_error": "In our tests on eleven compounds of Cr to Ni, VASP's U, which acts on other orbitals than our DFT code's, gave the d states 1 to 9 points more of the valence edge, in one made the lowest empty state another band's, and moved the d states' centre up by up to 0.4 eV and the anion's p down by up to 0.6 in the five where those were compared, while another choice of orbitals often changes a share by 10 to 60% of itself."}, "notes": ["Our DFT code projects the states on free atoms' orbitals, made orthogonal by Löwdin's method, and our own script averages over energy, so counts and shares are approximate.", "A shell's centre is the mean energy of the middle 80% of its filled states, over all its element's atoms, and its marks are the means around their 10% and 90% points. Its count includes its share of the bonds, so a formally empty shell has one too.", "What a shell has below the lowest energy that is counted, as in the 2s bands of N, O and F, is left out, so its count can be short.", "Energies are from the valence-band top, and states are counted down to −12 eV. A shell may have gaps between its marks, so its centre is a mean and needn't be a level. Weight in a distant band can pull a mark far out, and the centre too.", "The U lowers the filled states of the shell that it acts on and raises the empty ones, so these figures depend on its size.", "The shares of the highest filled and the lowest empty state are means over any states that are degenerate with them. Those within 0.3 eV can differ, since a flatter band nearby can outweigh that state.", "The remaining notes are on the crystal's structure and ground state.", "In our tests on five chlorides and bromides, the gap in r²SCAN with a U was up to 1.5 eV too narrow. We have tested no fluoride, whose gap may be several eV too narrow.", "r²SCAN+U can choose the wrong magnetic order, or give one to a crystal that really has none."], "caution": "Some of these results are doubtful; see the notes after them.", "structure": {"cell": {"a": 7.078, "c": 14.103}, "sites": [["Ag", "18f", 0.0057, 0.4199, 0.0926], ["Ni", "3a", 0, 0, 0], ["F", "6c", 0, 0, 0.3473], ["F", "18f", 0.0272, 0.2435, 0.918]], "relaxed_in": "r²SCAN+U (U = 2.4 eV on Ni)", "starting_structure": "a calculated one from the Alexandria database"}, "values": {"filled_shells": {"Ag 4d": {"electrons_per_atom": 9.9, "centre_eV": -1.2, "lower_mark_eV": -3.2, "upper_mark_eV": -0.3}, "Ni 3d": {"electrons_per_atom": 8.2, "centre_eV": -2.33, "lower_mark_eV": -5.4, "upper_mark_eV": -0.8}, "F 2p": {"electrons_per_atom": 5.7, "centre_eV": -3.6, "lower_mark_eV": -5.1, "upper_mark_eV": -0.8}}, "shares_within_0.3_eV_of_the_valence_band_top_percent": {"Ag 4d": 71, "F 2p": 26, "Ni 3d": 2, "the rest": 1}, "shares_within_0.3_eV_of_the_conduction_band_bottom_percent": {"Ag 4d": 12, "F 2p": 7, "the rest": 82}, "shares_of_the_highest_filled_state_percent": {"Ag 4d": 60, "F 2p": 33, "Ni 3d": 7, "the rest": 1}, "shares_of_the_lowest_empty_state_percent": {"Ag 4d": 14, "F 2p": 3, "the rest": 83}, "other_spins_edge_below_the_valence_band_top_eV": 0.07, "other_spins_edge_above_the_conduction_band_bottom_eV": 0.02, "top_and_bottom_have_opposite_spins": false}, "ground_state": {"method": "r²SCAN+U", "program": "our DFT code", "energy_above_hull_meV_per_atom": 16, "magnetic_order": "ferromagnetic", "kind_of_order_is_decided_in_this_method": false}, "notes_on_the_results": {"notes": ["The rest of the states lies in shells that aren't named, such as most elements' outer s, or in no orbital, as between the atoms. At the conduction-band bottom it is so large that the named shells are a poor description. Most metals' empty p shells aren't projected on, so their neighbours' counts and shares take in part of that weight.", "The remaining notes are on the crystal's structure and ground state.", "The magnetic order is undecided, since the lowest states are too close to rank with confidence."]}, "run_times": {"this_property": ["Our DFT code, r²SCAN+U single point with density of states (15 atoms, 5×5×5 k-mesh, 10×10×10 k-mesh for the density of states, spin-polarised): 56 s on 16 vCPUs (AMD EPYC)."]}}